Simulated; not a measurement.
{"formula": "Sc2Mg3Ga3", "space_group": "Pm", "property": "Bader charges", "method": {"name": "r²SCAN, with Bader's analysis of the density", "program": "our DFT code", "known_error": "In our tests on over 100 crystals, our DFT code's and VASP's mean charges of an element differed by 0.01 e in the median, and by about 0.3 e at most, in perchlorates, where our DFT code's match a calculation with all the electrons."}, "notes": ["Sites are numbered by element in the order of the structure's list, and are given only where an element's atoms differ by 0.05 e or more.", "A Bader charge is not an oxidation state: in a salt it's usually smaller, and in an alloy it also counts how the atoms share the space.", "Our own script averages the atoms' charges, and gives any maximum of the density on a bond between two like atoms of a non-metal or metalloid to those atoms.", "Electrons between the atoms, as in an electride, count as an atom's unless the density has a maximum there."], "values": {"mean_charges_e": {"Sc": 1.31, "Mg": 1.28, "Ga": -2.15}, "charges_of_unlike_sites_e": {"Mg1": 1.45, "Mg2": 0.93, "Mg3": 1.45, "Ga1": -2.4, "Ga2": -1.64, "Ga3": -2.41}, "mean_basin_volumes_Å3": {"Sc": 13.3, "Mg": 8.3, "Ga": 33.4}}, "structure": {"cell": {"a": 5.877, "b": 4.723, "c": 6.039, "beta": 115.09}, "sites": [["Sc", "1a", 0, 0, 0], ["Sc", "1b", 0.3159, 0.5, 0.7307], ["Mg", "1a", 0.4945, 0, 0.5098], ["Mg", "1a", 0.9822, 0, 0.4998], ["Mg", "1b", 0.7983, 0.5, 0.1982], ["Ga", "1a", 0.5116, 0, 0.0191], ["Ga", "1b", 0.3073, 0.5, 0.2344], ["Ga", "1b", 0.8052, 0.5, 0.6863]], "relaxed_in": "r²SCAN", "starting_structure": "a calculated one from the Open Quantum Materials Database"}, "ground_state": {"method": "r²SCAN", "program": "our DFT code", "energy_above_hull_meV_per_atom": 70, "magnetic_order": "none"}, "run_times": {"this_property": ["Our DFT code, r²SCAN single point with Bader charges (8 atoms, 576 k-points): 20 s on 16 vCPUs (AMD EPYC)."]}}